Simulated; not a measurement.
{"formula": "YHfAg6", "space_group": "Pmm2", "property": "optical response and colour of a metal", "method": {"name": "r²SCAN", "program": "dft", "known_error": "In our tests on 21 metals, its reflectance near 633 nm missed the measured one by 4 percentage points in the median, but by 19 to 28 in copper, TiN and AuAl₂, and in an earlier test by 38 in VN."}, "notes": ["The spectrum is that of independent particles, without local fields or spin–orbit coupling. The free electrons' damping isn't calculated, but taken as 0.1 eV. The transitions between bands are smeared by 0.1 eV, and their lifetimes, which would smooth peaks and dips, are left out.", "A reflectance is a flat surface's at normal incidence, and the colour is that of its mirror reflection in daylight. They and ε are means over polarisations. The film is free-standing and has that mean ε, and the sunlight is AM1.5G. The sphere is far smaller than the wavelength, and a value for a range is a mean over photon energy.", "r²SCAN puts the filled d bands of Ag too high, so any transitions from them begin too low, in a true metal by some tenths of an eV.", "The lowest plasmon is taken as the first energy at which ε₁ rises through zero with an ε₂ under 2, or under 5 if that zero is sharp. The strongest peak of energy loss can lie far higher. Over 8 eV ε₁ often grazes zero, so the plasmon can be many eV wide, and another zero could have counted. Its energy hasn't been tested against measurement."], "values": {"unscreened_plasma_energy_of_free_electrons_eV": 3.93, "least_unscreened_plasma_energy_over_polarisations_eV": 3.47, "polarisation_of_plasmon_and_onset": "along b", "lowest_plasmon_eV": 10.38, "interband_onset_eV": null, "reflectance_percent": {"450 nm": 45, "550 nm": 54, "633 nm": 56, "650 nm": 56}, "permittivity_at_633_nm": {"ε1": -1.6, "ε2": 15}, "interband_ε2": {"0.5 eV": 79, "0.75 eV": 47, "1 eV": 29, "1.25 eV": 19, "1.5 eV": 15, "2 eV": 15, "3 eV": 8.8, "5 eV": 7.9}, "plasmonic_quality_−ε1/ε2_at_633_nm": 0.11, "colour_CIELAB": {"L*": 78, "a*": 0, "b*": 9, "C*": 9}, "sunlight_absorbed_by_an_opaque_piece_percent": 40, "daylight_through_a_10_nm_film_percent": 32, "width_of_hyperbolic_range_eV": 0.0, "absorption_of_a_small_sphere_in_water_um2_per_um3": {"400 to 700 nm": 24, "700 to 1350 nm": 6.1}, "mean_interband_ε2_from_800_to_2500_nm": 34}, "structure": {"cell": {"a": 4.9, "b": 6.114, "c": 5.064}, "sites": [["Y", "1a", 0, 0, 0], ["Hf", "1d", 0.5, 0.5, 0.309], ["Ag", "1b", 0, 0.5, 0.9918], ["Ag", "1c", 0.5, 0, 0.3461], ["Ag", "2g", 0, 0.2678, 0.4935], ["Ag", "2h", 0.5, 0.2602, 0.8158]], "relaxed_in": "r²SCAN", "starting_structure": "a calculated one from the Open Quantum Materials Database"}, "ground_state": {"method": "r²SCAN", "program": "dft", "energy_above_hull_meV_per_atom": 54, "magnetic_order": "none"}, "notes_on_the_results": {"notes": ["The free electrons' plasma energy is 3.93 eV (3.5 along a, 4.6 along b and 3.6 along c). The plasmon is given for light polarised along b, where the crystal conducts best. That polarisation's ε₁ first rises through zero at 3.24 eV, but with an ε₂ of 6.5 that is too damped to count as a plasmon. The lowest zero that is sharp, or has little loss, is the plasmon at 10.38 eV.", "Up to 8 eV, the mean ε₂ of the transitions between bands has a local peak of 10 at 4.6 eV. For light polarised along b, the ε₂ of the transitions between bands is already over 1 at 0.3 eV, the lowest energy that is looked at, so no onset is given. A clear window, in which it stays under 1 just above the plasmon, is looked for only where the plasmon lies under 5 eV.", "At 633 nm, by axis, ε is 3.1 + 15i along a, −9.6 + 8.5i along b and 1.5 + 21i along c. Depending on the polarisation, it reflects 46% along a, 69% along b and 53% along c, a contrast of 23 points.", "Between 0.5 and 5 eV, a small sphere of it in water absorbs with its most prominent peak at 3.68 eV, where its cross-section for each volume is 45 μm² per μm³ and ε is −0.74 + 5.7i for the polarisation that absorbs most. By 5 eV that cross-section has risen further, to 66. The sphere's plasmon needs ε₁ near −3.5 and a small ε₂.", "From 2.71 eV to 3.80 eV, ε₁ is negative for one polarisation and positive for another, and that is the widest of several such stretches. But to count as hyperbolic it has to be larger in size than ε₂ in both, and no such range is 0.05 eV wide. Within that stretch it comes nearest at 3.60 eV, where ε is 1.3 + 7.0i along a, −1.0 + 6.3i along b and −0.20 + 7.9i along c."]}, "run_times": {"this_property": ["r²SCAN single point with independent-particle optics (8 atoms, 360 k-points, 180-point k-mesh for the optics, 132 bands, k·p interpolation between the k-points): 81 s on 4 vCPUs (AMD EPYC)."]}}